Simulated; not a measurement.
{"formula": "CdZnTe2", "space_group": "R3m", "property": "self-trapping of a carrier as a small polaron", "of": {"carrier": "electron"}, "method": {"name": "r²SCAN+rVV10 supercell at one k-point, searched from several distortions in PBEsol, with the carrier's self-interaction avoided by taking its energy from an orbital of the distorted, neutral cell and its forces from a run with a twentieth of it", "program": "VASP 6.6.1, with our DFT code for the permittivities", "known_error": "In 34 cases in oxides and halides, of which only three were free holes, it agreed with measurement on whether a carrier traps itself."}, "notes": ["A starting distortion around a single atom was calculated for Zn, and for no other element.", "The values leave out spin–orbit coupling.", "The remaining notes are on the crystal's structure and ground state.", "The gap in r²SCAN+rVV10 is typically 20 to 30% too narrow, by our tests.", "With spin–orbit coupling a gap in r²SCAN+rVV10 is usually too narrow, so it needn't be nearer the real one than the gap without."], "structure": {"cell": {"a": 4.446, "c": 21.933}, "sites": [["Cd", "3a", 0, 0, 0], ["Zn", "3a", 0, 0, 0.4977], ["Te", "3a", 0, 0, 0.128], ["Te", "3a", 0, 0, 0.6176]], "relaxed_in": "r²SCAN+rVV10", "starting_structure": "a calculated one from the Alexandria database"}, "values": {"trapping_energy_eV": 0.0}, "ground_state": {"method": "r²SCAN+rVV10", "program": "our DFT code", "energy_above_hull_meV_per_atom": 21, "magnetic_order": "none"}, "notes_on_the_results": {"notes": ["The supercell has 48 atoms, and its images lie 11.8 Å apart. In that cell, at one mean-value k-point, away from Γ, VASP relaxed one starting distortion with PBEsol, in which it never bound the electron, and then that one with r²SCAN+rVV10. In r²SCAN+rVV10, at that k-point, the undistorted cell's lowest empty orbital is 51% on Te, 37% on Zn and 12% on Cd, counting only what lies within spheres about the atoms, which would miss much of it if it is s-like.", "No self-trapped electron was found. From the likeliest starting structure it spread too far to count as localised in both functionals, even when the forces that it exerts on the atoms were artificially increased. So the trapping energy is given as 0. A large polaron, wider than the cell, isn't ruled out.", "The remaining notes are on the crystal's structure and ground state.", "Another structure of this formula, one from the Materials Project in space group I-42d, lies 18 meV per atom below the crystal."]}, "run_times": {"this_property": ["Our DFT code, r²SCAN single point, 2 runs (4 atoms): 6 s (108 k-points) and 7 s (338 k-points) on 4 vCPUs (AMD EPYC).", "Our DFT code, r²SCAN single point with band energies, 2 runs (4 atoms, 108 k-points): 4 s (bands at 3 k-points) and 8 s (bands at 68 k-points) on 4 vCPUs (AMD EPYC).", "Our DFT code, r²SCAN DFPT Γ-point phonons, permittivity and Born charges with their ground state (4 atoms, 196 k-points, 784-point k-mesh for the density and further k-points of its own for the field's response): 33 s on 16 vCPUs (AMD EPYC).", "pydefect, finite-size charge corrections: 3 s on 4 vCPUs (AMD EPYC)."]}}